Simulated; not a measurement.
{"formula": "AlAs", "space_group": "F-43m", "property": "the gap in a hybrid made for molecules, with unscreened exchange at long range", "method": {"name": "a long-range corrected hybrid, starting from the crystal as relaxed in r²SCAN", "program": "dft", "settings": {"hybrid": "CAM-B3LYP"}, "run_in": "CAM-B3LYP", "as_run": ["The DFT code calculated the crystal as relaxed in r²SCAN, with no atom moved, in CAM-B3LYP, which has 19% exact exchange at short range and 65% at long range, with parameters fitted to molecules."], "in_general": "CAM-B3LYP (Yanai et al., 2004) and LC-ωPBE (Vydrov and Scuseria, 2006) lack a crystal's screening. Spin–orbit coupling and zero-point motion are left out. Allowing for those, in our tests CAM-B3LYP's gaps were 1 to 3 eV too wide in semiconductors and main-group oxides, and LC-ωPBE's 4 to 5, reaching 5 and 7 with partly filled d shells. CAM-B3LYP was within about 1 eV in alkali halides and alkaline-earth fluorides. The DFT code gives the levels and the moments. Our own scripts find the band edges, taking levels between the k-mesh's points from a like hybrid of shorter range."}, "notes": ["The DFT code calculated the crystal as relaxed in r²SCAN, with no atom moved, in CAM-B3LYP, which has 19% exact exchange at short range and 65% at long range, with parameters fitted to molecules."], "structure": {"cell": {"a": 5.678}, "sites": [["Al", "4a", 0, 0, 0], ["As", "4c", 0.25, 0.25, 0.25]], "relaxed_in": "r²SCAN", "starting_structure": "a measured one from the Crystallography Open Database"}, "values": {"band_gap_by_CAM-B3LYP_in_eV": 4.82}, "notes_on_the_results": {"notes": ["Band gap (CAM-B3LYP): 4.82 eV, indirect, from Γ to X. The least direct gap is 5.41 eV, at Γ. r²SCAN's own gap is 1.81 eV, and its least direct gap is 2.63 eV."]}, "run_times": {"this_calculation": ["CAM-B3LYP single point (2 atoms, 6×6×6 k-mesh): 21 s on 16 vCPUs (Intel Xeon).", "The DFT code, double-range-separated hybrid single point with band energies (2 atoms, 6×6×6 k-mesh, bands at 1 k-point): 5 s on 16 vCPUs (Intel Xeon).", "Together these used 6.9 vCPU-minutes."]}}